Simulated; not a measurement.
{"formula": "Ag3Sn", "space_group": "Pmmn", "property": "dilute substitutional solute", "of": {"solute": "Ta"}, "method": {"name": "r²SCAN supercell, relaxed in a fixed cell and corrected for its strain", "program": "dft", "known_error": "In pure non-magnetic metals, plain r²SCAN missed 22 measured heats of solution by 0.13 eV on average and up to 0.5, 32 changes of volume by 0.6 Å³ and up to 3.8, with transition metals' the worst, and 18 bindings with a vacancy by 0.07 eV and up to 0.2, and all three heats at saturation were 0.3 to 0.7 eV too high; no compound was checked."}, "notes": ["One atom of Ta took the place of one of Ag or Sn in a supercell of 48 atoms that repeats every 9.3 Å, and the atoms were relaxed in the fixed cell. Each of three unlike sites was calculated.", "No site between the atoms was calculated. Each relaxation kept its starting symmetry, so a lower form with less would have been missed. Zero-point motion and the entropy of vibrations are left out.", "An element's sites are numbered in the order in which the structure lists them.", "The values leave out spin–orbit coupling.", "The remaining notes are on the crystal's structure and ground state.", "r²SCAN puts grey tin, the reference for Sn, about 0.1 eV per atom too far below white tin, the metal (against the real difference in Mehl et al., arXiv:2010.07168). So a metal's formation energy can be about 0.1 eV too high for each Sn atom, as our fit to measured intermetallics also finds, with a wide scatter. That changes its energy above the hull only where elemental Sn is a competing phase."], "structure": {"origin_choice": 2, "cell": {"a": 4.801, "b": 6.005, "c": 5.219}, "sites": [["Ag", "2a", 0.25, 0.25, 0.1731], ["Ag", "4e", 0.25, 0.0004, 0.6623], ["Sn", "2b", 0.25, 0.75, 0.1679]], "relaxed_in": "r²SCAN", "starting_structure": "a measured one from the Crystallography Open Database"}, "values": {"replaces": "Ag", "site": ["Ag", "2a", 0.25, 0.25, 0.1731], "heat_of_solution_from_its_element_eV": 1.47, "chemical_potential_of_the_replaced_atom_for_that_heat_from_its_element_eV": 0.0, "heat_of_solution_at_saturation_eV": 1.58, "change_of_volume_Å3_per_solute_atom": 0.2}, "ground_state": {"method": "r²SCAN", "program": "dft", "energy_above_hull_meV_per_atom": 19, "magnetic_order": "none"}, "notes_on_the_results": {"notes": ["Its heat of solution on Ag1 is 1.47 eV, counted from bcc Ta (space group Im-3m). That is for the growth of the host that favours the solute most, with a chemical potential, counted from the element at 0 K, of 0.00 eV for Ag, in equilibrium with elemental Sn. It would be 1.48 eV on Ag2 and 2.63 eV on Sn, in the growth that favours each. At saturation the heat on Ag1 is 1.58 eV, with chemical potentials, counted from the elements at 0 K, of −0.11 eV for Ta and 0.00 eV for Ag, in equilibrium with elemental Sn and solid Ta₁₃Sn₃ from our own calculations. The higher that is, the less dissolves.", "Relaxing moves the nearest atoms: 8 Ag by between 0.03 Å inwards and 0.08 Å outwards; 4 Sn by 0.07 Å inwards on average. By the cell's stress and the host's bulk modulus, each atom of Ta would hardly change the crystal's volume, by 0.2 Å³. The Ta has next to no moment."]}, "run_times": {"this_property": ["Choice of a supercell: 3 s on 16 vCPUs (Intel Xeon).", "r²SCAN single point, 9 runs: from 12 s (8 atoms, 1,134 k-points) to 5.0 min (48 atoms, 189 k-points) on 16 vCPUs (AMD EPYC), summing to 16 min.", "r²SCAN relaxation in a fixed cell, 6 runs (48 atoms, 18 k-points): from 41 s to 67 s (both of those: 4 steps) on 16 vCPUs (AMD EPYC), summing to 5.3 min.", "Together these used 5.7 vCPU-hours.", "Its runs, timed or not, include those on the perfect crystal, but not any shared ones behind its elements' energies and its competing phases."]}}